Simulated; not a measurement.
{"formula": "GaAl2N3", "space_group": "Cm", "property": "phonon spectrum", "method": {"name": "harmonic phonons by finite displacements in r²SCAN", "program": "The DFT code for the forces and phonopy 4.13 for the interpolation, with our own scripts for the force constants and sums", "known_error": "In our tests of r²SCAN on insulators without moments, the highest optical frequency at Γ, without any longitudinal shift, was typically 1.3% from the measured one (91 crystals) and the entropy at 298 K 1.2% (62), with nine in ten within about 6 and 4%, but one soft polar mode was 30% too low."}, "notes": ["The force constants are from frozen waves at 14 distinct wavevectors, on a superlattice that is at least 12 Å across.", "The LO–TO splitting is from Born charges and ε∞ found by perturbation theory with r²SCAN.", "The optical frequencies at Γ are without the shift of the longitudinal modes.", "The sums over the modes are given whether or not the crystal survives to each temperature, and leave out anharmonicity and thermal expansion.", "An instability between the calculated wavevectors could be missed, as could a weak one to a uniform strain.", "The Debye temperature is that of a Debye spectrum with the same mean frequency, and can lie far from the usual one, which rests on the sound waves.", "The dispersion's lines are in the reciprocal axes of the conventional cell, and run from Γ up to the wave that doubles the primitive cell. A point with * is interpolated, which is least sure for the lowest branches, and can make a real mode imaginary. At ζ = 0 the longitudinal modes have their shift for that direction.", "Wavevectors q are in the reciprocal axes of the conventional cell.", "The remaining notes are on the crystal's structure and ground state.", "The gap in r²SCAN is typically 20 to 30% too narrow, by our tests."], "structure": {"cell": {"a": 11.475, "b": 3.131, "c": 7.414, "beta": 104.81}, "sites": [["Ga", "2a", 0, 0, 0], ["Ga", "2a", 0.3325, 0, 0.6641], ["Al", "2a", 0.0556, 0, 0.6086], ["Al", "2a", 0.3866, 0, 0.2773], ["Al", "2a", 0.6655, 0, 0.3325], ["Al", "2a", 0.7208, 0, 0.945], ["N", "2a", 0.1281, 0, 0.8691], ["N", "2a", 0.1785, 0, 0.4785], ["N", "2a", 0.4621, 0, 0.5367], ["N", "2a", 0.5144, 0, 0.1574], ["N", "2a", 0.7913, 0, 0.2067], ["N", "2a", 0.8451, 0, 0.8202]], "relaxed_in": "r²SCAN", "starting_structure": "a calculated one from the Materials Project"}, "values": {"has_imaginary_modes": false, "highest_frequency_cm-1": 871, "optical_frequencies_at_gamma_cm-1": [164, 176, 186, 197, 219, 243, 254, 280, 295, 311, 389, 438, 450, 453, 505, 583, 602, 605, 609, 611, 643, 650, 654, 658, 661, 668, 678, 679, 724, 726, 743, 776, 792], "highest_longitudinal_frequency_at_gamma_cm-1": 871, "frequencies_at_zone_boundary_cm-1": {"q = (0, 0, 1/2)": [106, 113, 121, 125, 183, 202, 204, 225, 225, 262, 277, 284, 302, 306, 403, 457, 476, 553, 583, 600, 603, 616, 643, 646, 657, 658, 661, 667, 678, 680, 718, 726, 729, 738, 827, 859], "q = (1, 0, 1/2)": [123, 127, 153, 171, 172, 172, 200, 208, 266, 278, 282, 305, 352, 373, 384, 412, 454, 486, 583, 600, 603, 606, 628, 643, 652, 659, 661, 665, 678, 682, 710, 726, 776, 787, 803, 830], "q = (1, 0, 0)": [131, 143, 150, 172, 194, 206, 220, 221, 243, 266, 289, 301, 317, 366, 379, 402, 442, 512, 585, 600, 609, 615, 639, 643, 656, 659, 661, 670, 675, 678, 717, 737, 759, 761, 822, 840], "q = (1/2, 1/2, 1/2)": [171, 182, 196, 205, 239, 254, 278, 303, 326, 345, 352, 373, 395, 426, 498, 501, 513, 528, 597, 610, 622, 630, 640, 646, 657, 661, 669, 682, 683, 687, 710, 719, 723, 738, 743, 748], "q = (1/2, 1/2, 0)": [188, 190, 194, 205, 228, 265, 283, 302, 312, 339, 349, 366, 399, 433, 481, 486, 514, 553, 605, 612, 629, 642, 645, 650, 654, 659, 671, 677, 684, 686, 706, 710, 721, 728, 748, 752]}, "dispersion_cm-1": {"(ζ, 0, 0)": {"ζ = 0": [0, 0, 0, 164, 176, 186, 198, 219, 243, 254, 280, 295, 311, 389, 438, 453, 455, 505, 583, 602, 609, 611, 633, 643, 652, 658, 661, 668, 677, 678, 724, 726, 742, 775, 791, 862], "ζ = 1/2": [78, 87, 132, 160, 188, 195, 215, 235, 242, 251, 252, 310, 326, 376, 393, 436, 464, 504, 584, 601, 606, 614, 638, 643, 655, 659, 661, 666, 675, 678, 713, 736, 751, 773, 800, 855], "ζ = 1": [131, 143, 150, 172, 194, 206, 220, 221, 243, 266, 289, 301, 317, 366, 379, 402, 442, 512, 585, 600, 609, 615, 639, 643, 656, 659, 661, 670, 675, 678, 717, 737, 759, 761, 822, 840]}, "(0, ζ, 0)": {"ζ = 0": [0, 0, 0, 164, 176, 186, 197, 219, 243, 254, 280, 295, 311, 389, 438, 450, 453, 505, 600, 604, 605, 609, 611, 650, 650, 654, 661, 668, 670, 679, 724, 726, 743, 776, 792, 865], "ζ = 1/2": [184, 190, 196, 203, 239, 256, 288, 308, 318, 322, 345, 375, 391, 440, 462, 512, 518, 540, 603, 612, 631, 638, 643, 651, 656, 660, 670, 678, 682, 690, 700, 716, 720, 734, 739, 755], "ζ = 1": [131, 143, 150, 172, 194, 206, 220, 221, 243, 266, 289, 301, 317, 366, 379, 402, 442, 512, 585, 600, 609, 615, 639, 643, 656, 659, 661, 670, 675, 678, 717, 737, 759, 761, 822, 840]}, "(0, 0, ζ)": {"ζ = 0": [0, 0, 0, 164, 176, 186, 198, 219, 243, 254, 280, 295, 312, 389, 439, 450, 453, 507, 583, 602, 606, 610, 630, 643, 650, 658, 661, 668, 678, 678, 724, 726, 739, 775, 788, 869], "ζ = 1/4*": [60, 63, 106, 151, 160, 194, 213, 226, 236, 243, 278, 299, 303, 359, 401, 455, 476, 531, 583, 602, 602, 614, 641, 643, 649, 658, 661, 669, 678, 679, 721, 726, 736, 748, 813, 865], "ζ = 1/2": [106, 113, 121, 125, 183, 202, 204, 225, 225, 262, 277, 284, 302, 306, 403, 457, 476, 553, 583, 600, 603, 616, 643, 646, 657, 658, 661, 667, 678, 680, 718, 726, 729, 738, 827, 859]}}, "density_of_states": {"bin_width_cm-1": 50, "percent_of_modes": [0, 1, 2, 9, 7, 6, 6, 6, 5, 5, 3, 2, 14, 17, 10, 4, 2, 0]}, "mean_frequency_cm-1": 494, "mean_frequency_by_element_cm-1": {"Ga": 247, "Al": 433, "N": 617}, "debye_temperature_of_the_mean_frequency_K": 947, "widest_gap_cm-1": 30, "branch_groups": [{"branches": 18, "range_cm-1": [0, 553], "kinetic_energy_percent": {"Al": 51, "Ga": 31, "N": 17}}, {"branches": 18, "range_cm-1": [583, 871], "kinetic_energy_percent": {"N": 83, "Al": 16}}], "zero_point_energy_meV_per_atom": 91.8, "vibrational_free_energy_meV_per_atom": {"50 K": 92, "100 K": 91, "200 K": 87, "298 K": 78, "600 K": 18, "1000 K": -113}, "vibrational_entropy_J_per_K_mol_atoms": {"50 K": 0.3, "100 K": 1.7, "200 K": 6.6, "298 K": 11.9, "600 K": 25.3, "1000 K": 37.1}, "isochoric_heat_capacity_J_per_K_mol_atoms": {"50 K": 0.8, "100 K": 4.0, "200 K": 10.7, "298 K": 15.7, "600 K": 21.9, "1000 K": 23.8}, "isochoric_specific_heat_at_298_K_J_per_g_K": 0.57, "mean_on_site_force_constant_N_per_m": {"Ga": 319, "Al": 343, "N": 334}, "rms_displacement_along_one_axis_at_298_K_Å": {"Ga": 0.056, "Al": 0.056, "N": 0.059}, "rms_displacement_along_one_axis_at_0_K_Å": {"Ga": 0.034, "Al": 0.042, "N": 0.048}, "rms_displacement_by_axis_at_298_K_Å": {"Ga": {"a": 0.056, "b": 0.055, "c": 0.056}, "Al": {"a": 0.057, "b": 0.055, "c": 0.056}, "N": {"a": 0.059, "b": 0.059, "c": 0.059}}}, "ground_state": {"method": "r²SCAN", "program": "dft", "energy_above_hull_meV_per_atom": 6, "magnetic_order": "none"}, "notes_on_the_results": {"notes": ["The zone's boundary is listed only where a wave doubles the cell. The softest mode there has 70% of its kinetic energy on Ga, 17% on N and 12% on Al, and moves the atoms mostly along b. Ga moves furthest."]}, "run_times": {"this_property": ["r²SCAN single point, 193 runs: from 6 s (12 atoms, 96 k-points) to 93 s (24 atoms, 48 k-points) on 4 vCPUs, summing to 62 min.", "r²SCAN single point, 228 runs (48 atoms, 24 k-points): 9 to 47 s each on 16 vCPUs, summing to 65 min.", "r²SCAN DFPT permittivity and Born charges with their ground state (12 atoms, 81 k-points, further k-points of its own for the field's response): 15 s on 4 vCPUs (AMD EPYC).", "phonopy, phonon spectrum and thermal properties from given force constants (12 atoms): 7 s on 4 vCPUs (AMD EPYC).", "phonopy, phonon density of states from given force constants (12 atoms): 4 s on 4 vCPUs (AMD EPYC).", "phonopy, phonon dispersion from given force constants (12 atoms): 2 s on 4 vCPUs (Intel Xeon).", "Together these used 22 vCPU-hours."]}}